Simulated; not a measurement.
{"formula": "Fe2MnGa", "space_group": "Fm-3m", "property": "relaxed structure and ground state", "method": {"name": "PBE+D3", "program": "dft", "in_general": "The crystal is relaxed with density functional theory in a plane-wave PAW code, using PBE+D3, with spin. That is PBE, a GGA functional, with the D3(BJ) correction for dispersion forces. DFT starts from a learned potential's guess (PET-MAD or PET-OMat) where that lies near the starting structure, and from the starting structure too where the guess goes far. A few collinear magnetic orders are tried wherever a moment survives, and the relaxation keeps the starting symmetry unless such an order lowers it. All this is at 0 K, for perfectly ordered crystals, without zero-point energy, spin–orbit coupling or a Hubbard U."}, "values": {"volume_Å3_per_atom": 11.22, "density_g_per_cm3": 8.75, "formation_energy_eV_per_atom": -0.13, "band_gap_eV": 0.0, "magnetic_order": "antiferromagnetic", "net_spin_moment_μB_per_formula_unit": 0.0, "largest_atomic_spin_moment_μB": 2.23}, "structure": {"cell": {"a": 5.641}, "sites": [["Fe", "8c", 0.25, 0.25, 0.25], ["Mn", "4a", 0, 0, 0], ["Ga", "4b", 0.5, 0.5, 0.5]], "relaxed_in": "PBE+D3", "starting_structure": "a calculated one from the Materials Project", "before_relaxation": {"space_group": "Fm-3m", "cell": {"a": 5.693}, "sites": [["Fe", "8c", 0.25, 0.25, 0.25], ["Mn", "4a", 0, 0, 0], ["Ga", "4b", 0.5, 0.5, 0.5]]}}, "notes_on_the_results": {"notes": ["Relaxed Fe₂MnGa: space group Fm-3m, 4 atoms in the primitive cell, 11.22 Å³ per atom, 8.75 g/cm³", "Neighbours: Fe has 4 Ga at 2.44 Å, 4 Mn at 2.44 Å and 6 Fe at 2.82 Å. Mn has 8 Fe at 2.44 Å and 6 Ga at 2.82 Å. Ga has 8 Fe at 2.44 Å and 6 Mn at 2.82 Å. The shortest Mn–Mn distance is 3.99 Å and Ga–Ga 3.99 Å.", "Formation energy: −0.130 eV per atom, from ferromagnetic bcc Fe (space group Im-3m), antiferromagnetic γ-Mn (space group I4/mmm, not its usual form) and α-Ga (space group Cmce).", "Magnetism: antiferromagnetic, with no net moment. Spins are opposed in 2/3 of the Mn–Mn pairs at 3.99 Å and in none at 5.64 Å. The spins form alternating (100) layers, 2.8 Å apart. The moments within atomic spheres, whose radii are about 0.4 of each atom's shortest bond and so grow with it, are Mn ±2.23 μB.", "This is the lowest state found from 13 collinear starts. On the structure relaxed from parallel spins, rougher runs with fewer k-points give the states these energies in meV per Mn, by the share of Mn–Mn pairs that are opposed: this order (2/3 at 3.99 Å), −23; half at 3.99 Å, −22; parallel, 0; no moments, +691. With the full k-points, and relaxed only where that promised a gain, this state lies 23 meV per Mn below parallel spins. Relaxing this order promised next to no gain, so its structure is the one to which the parallel start relaxed.", "Band gap (PBE+D3): none, as the valence and conduction bands overlap, by at least 0.17 eV. The density of states at the Fermi level, averaged over about 0.1 eV, is 0.19 per eV per atom."]}, "run_times": {"this_calculation": ["The learned potential PET-OMat, first guess at the structure, which DFT may not use (4 atoms): 9 s on 4 vCPUs (AMD EPYC).", "PBE+D3 single point, 16 runs: from 3 s (4 atoms, 9×9×9 k-mesh, light settings) to 15 s (8 atoms, 512 k-points, spin-polarised, light settings) on 4 vCPUs (AMD EPYC), summing to 97 s.", "PBE+D3 single point (8 atoms, 2,744 k-points, spin-polarised): 7 s on 16 vCPUs (AMD EPYC).", "PBE+D3 relaxation, 5 runs (4 atoms, spin-polarised): from 6 s (9×9×9 k-mesh, 5 steps) to 24 s (17×17×17 k-mesh, 4 steps) on 4 vCPUs (AMD EPYC), summing to 80 s.", "PBE+D3 single point with band energies, 4 runs (8 atoms, 2,744 k-points, spin-polarised): from 12 s (bands at 233 k-points) to 22 s (bands at 356 k-points) on 16 vCPUs, summing to 64 s.", "s-dftd3, D3 dispersion energies at several volumes (4 atoms): 1 s on 4 vCPUs (Intel Xeon).", "Together these used 31 vCPU-minutes."]}}